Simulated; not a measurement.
{"material": "amorphous SiO₂/largely crystalline HfO₂ with an oxide layer of 75% Pm and 25% Ce", "family": "dipole layers between amorphous silica and largely crystalline hafnia", "design": {"dopant": "Ce", "codopant": "Pm", "share": 75}, "added_cations_1e14_per_cm2": {"Ce": 1.81, "Pm": 5.44}, "method": "Learned potentials made this structure. NEP89 quenched the two films, and PET-MAD relaxed them, and then, with every mass set to 25 u, melted the middle of the stack at 5000 K, held it at 3200 K for 4.5 ps, cooled it to 1400 K in 9 ps and then to 100 K, and relaxed it. r²SCAN in our DFT code at 500 eV (PAW, Γ point, dipole correction) then relaxed it for up to 12 steps, towards 0.12 eV/Å. Atoms tagged 0 stayed where the potentials put them, and those tagged 2 moved as one body. The undoped stacks' and crystalline oxides' values were calculated beforehand in our DFT code, with the same PAW files. A threshold shift is the vacuum step of a blank, which is the same stack with a layer of HfO₂, less this stack's. The learned potential is poor for open 4f shells, so it melted La in place of Pm, and only the DFT relaxation tells the two apart. There Pm is trivalent, with its 4f electrons held in the core, so their levels are left out of the gap.", "check_against_measurements": "This method missed its check: for six elements, differences between mean shifts were 0.32 V off, where 0.25 was allowed and predicting no change gives 0.44. That supports a large change's direction, and not its size. The other quantities are unchecked. No measured shift was compared for Ce. No measured shift was compared for Pm.", "limits": "There is no silicon channel, gate metal or fixed charge, and the layer was put at the interface by hand. The potentials have no explicit long-range electrostatics. PET-MAD's energies favour large dipoles more than r²SCAN's do, so it probably exaggerates differences between layers. The slab's free faces can set its gap. The melt's height is fixed by an assumed volume for each oxide, which the added thickness mostly repeats.", "note": "This is one small glass. Its step scatters from glass to glass by 0.6 to 1.2 V, depending on the layer, so only the mean of many is a prediction. A state's shares are as our DFT code divides it among the atoms, and another division would give other shares.", "caution": "Some of these results are doubtful; see the notes after them.", "zero_of_the_shifts": "The blank only adds HfO₂ to HfO₂, which should shift nothing, yet its vacuum step lies 0.26 ± 0.05 V from that of the stack with no layer, for an unknown cause. So the zero of these shifts is unsure by about that much, and those from the blank were mostly more negative than the measured ones.", "threshold_shift_of_all_cells_V": {"mean": -0.546, "standard_error": 0.064, "cells": 127, "mean_from_the_stack_with_no_layer": -0.279}, "r2SCAN": {"vacuum_step_hafnia_less_silica_eV": 0.245, "slab_gap_eV": 1.854, "highest_filled_state_shares": {"Si": 0.0, "O": 0.93, "Hf": 0.02, "Pm": 0.01, "Ce": 0.04}, "lowest_empty_state_shares": {"Si": 0.0, "O": 0.03, "Hf": 0.0, "Pm": 0.0, "Ce": 0.96}, "threshold_shift_V": -2.387, "largest_force_left_eV_per_angstrom": 0.467, "dopants": {"Ce": {"effective_coordination_number": 4.59, "oxygen_bond_angstrom": 2.227, "share_of_its_oxygens_on_Si": 0.0, "share_of_its_oxygens_on_Hf": 0.83}, "Pm": {"effective_coordination_number": 5.7, "oxygen_bond_angstrom": 2.388, "share_of_its_oxygens_on_Si": 0.5, "share_of_its_oxygens_on_Hf": 0.46}}, "Si_O_Si_bridges": 40, "oxygens_on_one_Si": 15, "O_O_bonds": 0}, "structure_from_the_learned_potentials": {"cell_angstrom": [10.5, 10.5, 30.0], "elements": "Si Si O O O Si O Si Si O O Si O O Si O O O O O O Si O O Si Si Si Si O O O Si O O O O Si O Si O O O O O Si O O O Si O O Si O Si O O Si O O O Si O Si O O O O O Si O Si O Hf O Hf O O O O O O O O O Hf Hf Hf Hf O O O O O O O Hf Hf Hf O O O O O Hf Hf O O O O Hf O Hf O O O Hf O Hf Hf O Hf O O Hf O O O O Hf Hf Hf O Hf O O O O O Hf O Hf O O O Pm O Pm O Pm O O O O Pm Ce O Pm O Pm O O O O Ce O", "tags": "110100111011100001001011010000100110001000000011011111000101111100111011111111111121212121222112112221222221222212122122121212212121112121111222111111111111111111111", "positions_angstrom": [[8.584, 2.329, 11.865], [6.725, 8.214, 9.511], [6.332, 1.3, 5.45], [5.502, 2.243, 12.589], [5.314, 8.679, 8.658], [4.929, 1.329, 6.304], [6.115, 4.652, 10.842], [7.709, 4.79, 10.65], [0.414, 9.517, 11.09], [9.841, 3.925, 7.177], [7.622, 1.735, 10.706], [0.12, 9.848, 14.166], [1.538, 9.21, 14.59], [1.359, 10.039, 5.697], [8.41, 9.022, 7.644], [3.289, 8.158, 5.877], [5.456, 6.79, 6.673], [10.177, 2.228, 11.596], [3.045, 9.826, 7.89], [9.927, 9.384, 7.215], [5.348, 7.838, 13.241], [8.284, 3.799, 7.639], [2.18, 1.509, 10.891], [9.481, 8.926, 14.852], [10.483, 0.13, 6.342], [2.224, 4.035, 15.727], [7.74, 1.018, 6.224], [6.879, 6.454, 7.368], [4.402, 2.863, 6.384], [0.426, 1.409, 7.212], [0.075, 0.233, 10.016], [3.821, 6.833, 6.656], [3.861, 0.31, 5.614], [8.025, 8.166, 12.624], [8.039, 1.673, 13.249], [8.003, 7.577, 7.039], [0.567, 2.962, 7.603], [3.082, 6.84, 8.134], [0.624, 1.746, 10.393], [7.867, 2.301, 7.211], [8.279, 9.181, 9.236], [9.19, 0.723, 5.471], [6.716, 6.516, 8.987], [3.444, 5.372, 6.03], [4.472, 10.071, 8.663], [1.948, 3.514, 7.029], [10.242, 0.825, 14.772], [6.382, 10.192, 13.209], [2.856, 9.693, 6.26], [9.702, 3.48, 14.304], [6.202, 1.494, 15.088], [3.565, 5.839, 9.307], [8.393, 6.259, 10.821], [10.28, 2.369, 15.316], [8.104, 3.951, 9.231], [0.556, 2.949, 9.222], [3.469, 4.04, 6.979], [4.232, 0.143, 10.161], [7.447, 10.14, 7.006], [2.026, 9.339, 10.927], [6.453, 1.323, 13.5], [3.559, 10.483, 12.782], [2.989, 0.097, 11.335], [9.322, 2.333, 16.623], [3.98, 4.497, 8.484], [5.157, 0.792, 7.838], [3.488, 5.952, 10.817], [9.799, 6.375, 13.096], [6.5, 8.698, 12.567], [7.414, 4.981, 6.943], [9.147, 7.233, 11.911], [10.184, 8.08, 10.972], [7.709, 6.792, 20.299], [3.714, 0.685, 16.343], [5.926, 9.311, 18.675], [9.284, 5.522, 20.269], [7.864, 8.525, 18.989], [7.695, 3.044, 18.995], [1.231, 5.177, 16.316], [9.237, 0.488, 19.746], [5.019, 7.478, 18.534], [9.574, 2.671, 20.945], [2.516, 9.582, 24.541], [6.124, 5.542, 20.689], [2.513, 2.897, 23.016], [2.646, 3.566, 18.895], [6.013, 8.146, 23.021], [9.846, 9.129, 19.203], [4.264, 6.743, 22.535], [5.954, 2.742, 20.911], [9.515, 9.578, 24.546], [7.763, 9.265, 22.728], [2.513, 1.521, 24.488], [9.587, 7.98, 20.936], [10.313, 9.694, 17.338], [4.266, 0.232, 24.113], [4.526, 1.192, 20.439], [7.785, 1.677, 20.408], [2.514, 6.772, 24.491], [0.764, 9.265, 22.725], [0.767, 6.744, 22.534], [5.962, 8.082, 20.876], [0.764, 4.015, 22.723], [6.014, 2.898, 23.016], [7.765, 0.231, 24.114], [2.511, 4.33, 24.542], [7.762, 6.745, 22.535], [4.0, 4.969, 19.462], [4.263, 1.494, 22.532], [7.764, 5.481, 24.114], [0.766, 1.493, 22.53], [9.514, 2.897, 23.015], [4.519, 2.422, 18.839], [6.015, 4.326, 24.545], [6.311, 0.238, 20.301], [4.263, 5.481, 24.116], [7.765, 1.493, 22.531], [8.743, 5.169, 14.304], [0.765, 5.481, 24.113], [9.514, 6.768, 24.488], [0.61, 1.439, 20.371], [4.264, 4.016, 22.728], [1.195, 2.08, 18.574], [9.514, 8.147, 23.02], [2.501, 7.406, 20.78], [4.267, 9.268, 22.724], [9.514, 1.517, 24.484], [4.023, 10.191, 19.203], [2.515, 8.148, 23.018], [5.995, 4.154, 19.191], [0.765, 0.232, 24.112], [6.425, 8.752, 16.652], [4.401, 6.778, 20.34], [0.253, 7.34, 18.631], [6.013, 9.575, 24.55], [3.094, 4.415, 14.428], [9.515, 4.328, 24.543], [2.573, 2.386, 20.772], [5.153, 2.069, 16.793], [5.833, 4.018, 17.125], [0.627, 6.449, 20.385], [6.015, 1.516, 24.483], [7.765, 4.016, 22.726], [6.011, 6.767, 24.491], [9.45, 4.372, 18.087], [8.361, 3.972, 11.92], [8.222, 0.017, 16.236], [0.028, 10.06, 12.554], [5.569, 2.43, 10.394], [1.132, 10.082, 19.816], [3.217, 3.503, 16.943], [1.346, 2.657, 15.523], [6.787, 5.334, 14.357], [0.562, 7.464, 16.208], [2.17, 10.416, 17.716], [6.35, 0.696, 17.661], [3.938, 9.249, 14.818], [6.246, 8.61, 10.949], [4.733, 5.46, 13.344], [4.553, 6.739, 15.48], [8.939, 5.883, 16.113], [2.586, 8.659, 16.922], [1.173, 4.784, 19.414], [6.202, 6.478, 16.574], [7.325, 5.724, 18.493]]}, "structure_after_r2SCAN": {"cell_angstrom": [10.5, 10.5, 30.0], "elements": "Si Si O O O Si O Si Si O O Si O O Si O O O O O O Si O O Si Si Si Si O O O Si O O O O Si O Si O O O O O Si O O O Si O O Si O Si O O Si O O O Si O Si O O O O O Si O Si O Hf O Hf O O O O O O O O O Hf Hf Hf Hf O O O O O O O Hf Hf Hf O O O O O Hf Hf O O O O Hf O Hf O O O Hf O Hf Hf O Hf O O Hf O O O O Hf Hf Hf O Hf O O O O O Hf O Hf O O O Pm O Pm O Pm O O O O Pm Ce O Pm O Pm O O O O Ce O", "tags": "110100111011100001001011010000100110001000000011011111000101111100111011111111111121212121222112112221222221222212122122121212212121112121111222111111111111111111111", "positions_angstrom": [[8.721, 2.213, 11.881], [6.735, 8.22, 9.492], [6.332, 1.3, 5.45], [6.086, 2.188, 13.552], [5.314, 8.679, 8.658], [4.929, 1.329, 6.304], [6.193, 4.397, 11.148], [7.748, 4.608, 10.734], [0.513, 9.439, 11.106], [9.841, 3.925, 7.177], [7.495, 1.691, 10.952], [0.55, 9.709, 14.17], [2.005, 9.016, 14.331], [1.359, 10.039, 5.697], [8.41, 9.022, 7.644], [3.289, 8.158, 5.877], [5.456, 6.79, 6.673], [10.28, 2.128, 11.508], [3.045, 9.826, 7.89], [9.927, 9.384, 7.215], [5.413, 7.863, 13.082], [8.284, 3.799, 7.639], [2.259, 1.512, 10.792], [10.03, 8.832, 15.061], [10.483, 0.13, 6.342], [2.823, 4.016, 15.737], [7.74, 1.018, 6.224], [6.879, 6.454, 7.368], [4.402, 2.863, 6.384], [0.426, 1.409, 7.212], [0.201, 0.133, 9.996], [3.821, 6.833, 6.656], [3.861, 0.31, 5.614], [8.164, 7.996, 12.674], [8.605, 1.388, 13.259], [8.003, 7.577, 7.039], [0.567, 2.962, 7.603], [3.082, 6.84, 8.134], [0.703, 1.686, 10.305], [7.867, 2.301, 7.211], [8.279, 9.181, 9.236], [9.19, 0.723, 5.471], [6.716, 6.516, 8.987], [3.444, 5.372, 6.03], [4.472, 10.071, 8.663], [1.948, 3.514, 7.029], [10.903, 0.699, 14.846], [6.633, 10.087, 13.326], [2.856, 9.693, 6.26], [10.227, 3.307, 14.346], [7.442, 0.924, 15.478], [3.576, 5.836, 9.311], [8.388, 6.123, 10.869], [11.022, 2.277, 15.294], [8.104, 3.951, 9.231], [0.556, 2.949, 9.222], [3.469, 4.04, 6.979], [4.31, 0.169, 10.147], [7.447, 10.14, 7.006], [2.156, 9.327, 11.035], [7.178, 1.051, 13.907], [3.886, 10.863, 12.632], [3.079, 0.144, 11.282], [10.338, 2.26, 16.758], [3.98, 4.497, 8.484], [5.157, 0.792, 7.838], [3.619, 6.005, 10.813], [10.087, 6.285, 12.945], [6.696, 8.652, 12.554], [7.414, 4.981, 6.943], [9.267, 7.102, 11.852], [10.234, 8.033, 10.898], [8.688, 6.408, 20.379], [4.643, 0.371, 16.338], [6.955, 8.997, 18.973], [10.25, 5.171, 20.268], [8.866, 8.17, 19.224], [8.735, 2.849, 19.074], [1.693, 5.0, 16.366], [10.124, 0.226, 19.456], [5.924, 7.25, 18.603], [10.54, 2.244, 20.991], [3.503, 9.206, 24.581], [7.081, 5.193, 20.718], [3.501, 2.522, 23.056], [3.578, 3.281, 18.85], [7.001, 7.771, 23.061], [10.814, 8.792, 19.335], [5.251, 6.367, 22.575], [6.913, 2.425, 20.892], [10.503, 9.202, 24.586], [8.751, 8.889, 22.768], [3.501, 1.146, 24.528], [10.632, 7.591, 20.992], [11.302, 9.353, 17.438], [5.253, -0.144, 24.153], [5.483, 0.918, 20.516], [8.753, 1.368, 20.38], [3.502, 6.396, 24.531], [1.752, 8.889, 22.765], [1.754, 6.368, 22.574], [6.912, 7.735, 20.912], [1.751, 3.639, 22.763], [7.002, 2.523, 23.056], [8.753, -0.145, 24.154], [3.499, 3.954, 24.582], [8.75, 6.369, 22.575], [4.956, 4.65, 19.446], [5.25, 1.118, 22.572], [8.752, 5.106, 24.154], [1.754, 1.117, 22.57], [10.502, 2.522, 23.055], [5.356, 2.084, 18.852], [7.003, 3.95, 24.585], [7.238, -0.097, 20.555], [5.251, 5.106, 24.156], [8.753, 1.118, 22.571], [9.338, 5.04, 14.313], [1.752, 5.105, 24.153], [10.502, 6.393, 24.528], [1.622, 1.14, 20.408], [5.252, 3.64, 22.768], [2.365, 1.556, 18.583], [10.502, 7.772, 23.06], [3.462, 7.027, 20.788], [5.255, 8.892, 22.764], [10.502, 1.142, 24.524], [4.984, 9.872, 19.305], [3.503, 7.772, 23.058], [6.98, 3.837, 19.174], [1.753, -0.144, 24.152], [7.61, 8.6, 17.004], [5.363, 6.409, 20.377], [1.174, 7.012, 18.626], [7.001, 9.2, 24.59], [3.626, 4.655, 14.512], [10.502, 3.952, 24.583], [3.51, 2.069, 20.844], [6.179, 1.618, 16.967], [6.74, 3.518, 17.147], [1.606, 6.086, 20.393], [7.003, 1.14, 24.523], [8.752, 3.64, 22.766], [6.999, 6.391, 24.531], [10.342, 4.333, 18.013], [8.563, 3.853, 11.967], [9.311, -0.046, 16.721], [0.158, 9.922, 12.599], [5.43, 2.183, 11.491], [2.038, 9.745, 19.992], [3.837, 3.49, 16.918], [2.087, 2.623, 15.246], [7.421, 5.246, 14.474], [1.192, 7.379, 16.208], [3.194, 9.996, 17.883], [7.42, 0.492, 18.062], [4.249, 9.27, 14.631], [6.423, 8.716, 10.95], [5.367, 5.601, 13.636], [5.518, 6.932, 15.504], [9.642, 5.875, 16.061], [3.289, 8.445, 16.599], [2.043, 4.399, 19.38], [7.146, 6.531, 16.646], [8.234, 5.457, 18.496]]}, "notes_on_the_results": {"known_limit": "Where our DFT code holds a lanthanide's 4f shell in the core, it uses pslibrary's PAW files with an added f projector. That projector was set by agreement with VASP, so a repeat in VASP isn't wholly independent. "}, "run_times": ["melt and quench of 2 cells with the learned potential PET-MAD, 64 runs (165 atoms): 2,588 to 6,067 s each on 4 vCPUs (AMD EPYC, Intel Xeon).", "r²SCAN relaxation in our DFT code, 128 runs (165 atoms): 529 to 2,604 s each on 16 vCPUs (AMD EPYC, Intel Xeon).", "HSE06 single point in our DFT code, 4 runs (165 atoms): 817 to 1,322 s each on 16 vCPUs (AMD EPYC, Intel Xeon)."]}